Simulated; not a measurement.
{"formula": "LiCuPaTe3", "space_group": "Cmcm", "property": "Bader charges", "method": {"name": "r²SCAN+rVV10, with Bader's analysis of the density", "program": "our DFT code", "known_error": "In our tests on over 100 crystals, our DFT code's and VASP's mean charges of an element differed by 0.01 e in the median, and by about 0.3 e at most, in perchlorates, where our DFT code's match a calculation with all the electrons."}, "notes": ["Sites are numbered by element in the order of the structure's list, and are given only where an element's atoms differ by 0.05 e or more.", "A Bader charge is not an oxidation state: in a salt it's usually smaller, and in an alloy it also counts how the atoms share the space.", "Our own script averages the atoms' charges, and gives any maximum of the density on a bond between two like atoms of a non-metal or metalloid to those atoms.", "The values leave out spin–orbit coupling.", "The remaining notes are on the crystal's structure and ground state.", "Few compounds of Pa have been made, so a missing competing phase is likelier than usual.", "A partly filled 5f shell has several states in r²SCAN, and a calculation can end in one that is up to 0.1 eV per atom above the lowest, with another gap and another ranking of the magnetic orders.", "The ground state's band edges weren't searched for again with spin–orbit coupling, so its gap with that may be too wide. The ground state's two gaps alone don't show whether spin–orbit coupling has inverted the bands.", "r²SCAN+rVV10 can choose the wrong magnetic order, or give one to a crystal that really has none."], "caution": "The crystal's structure or ground state is in some doubt; see the notes after the results.", "values": {"mean_charges_e": {"Li": 0.9, "Cu": 0.03, "Pa": 1.78, "Te": -0.9}, "charges_of_unlike_sites_e": {"Te1": -0.77, "Te2": -0.97}, "mean_basin_volumes_Å3": {"Li": 4.6, "Cu": 15.7, "Pa": 22.5, "Te": 41.5}}, "structure": {"cell": {"a": 4.088, "b": 14.542, "c": 11.256}, "sites": [["Li", "4c", 0, 0.1839, 0.25], ["Cu", "4c", 0, 0.5283, 0.25], ["Pa", "4a", 0, 0, 0], ["Te", "4c", 0, 0.9155, 0.25], ["Te", "8f", 0, 0.3542, 0.5747]], "relaxed_in": "r²SCAN+rVV10", "starting_structure": "a calculated one from the Open Quantum Materials Database"}, "ground_state": {"method": "r²SCAN+rVV10", "program": "our DFT code", "energy_above_hull_meV_per_atom": 41, "magnetic_order": "antiferromagnetic"}, "notes_on_the_results": {"notes": ["The remaining notes are on the crystal's structure and ground state.", "The ground state's moments on protactinium are the spins alone, without the orbital moments that spin–orbit coupling brings. The real moments on protactinium, and their order, may be quite different, or they may vanish.", "In r²SCAN+rVV10, a gap as narrow as this crystal's is often half the real one, or less."]}, "run_times": {"this_property": ["Our DFT code, r²SCAN+rVV10 single point with Bader charges (24 atoms, 144 k-points, spin-polarised): 2.8 min on 16 vCPUs (Intel Xeon)."]}}